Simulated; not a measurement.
{"formula": "RhAl", "space_group": "Pm-3m", "property": "lattice thermal conductivity", "of": {"temperature_K": 600}, "method": {"name": "the phonons' Boltzmann equation with three-phonon, four-phonon and isotope scattering but none by electrons, and wave-like tunnelling between branches, on forces from r²SCAN", "program": "The DFT code, phono3py 4.13 and FourPhonon 1.3, with our own scripts for the force constants", "known_error": "In our test on six metals, against the lattice's part in published calculations that have the electrons' scattering, three came within 15% and three were about 2 to 4 times too high, and four carbides and nitrides that we checked for their high values were 4 to 9 times too high."}, "notes": ["The conductivity is a mean over directions, for the perfect lattice as it is at 0 K, whether or not that survives to this temperature.", "The force constants were fitted to the forces in 72 randomly displaced supercells, without the long-range forces of Born charges, which need a gap.", "In r²SCAN the crystal has no gap, or one of under 0.1 eV. Heat that electrons carry, which is most of a good metal's, is left out, and so is their scattering of phonons. In our test, InAs, InSb and black phosphorus, whose calculated gaps are under 0.1 eV, came within 13% of their measured conductivities. Cu, TiC and θ-TaN came within 15% of the lattice's part in published calculations that have that scattering, but W was 4 times as high. Al was about 2 to 3.5 times as high as published even without it.", "The strongest bonds set the cubic forces' share, which says little of a loosely held atom.", "The carriers' medians are weighted by the heat that each mode carries, and that of the free path needn't be the product of the other two. These medians follow whichever modes still carry the heat, so more scattering can raise them.", "Branches are counted from the lowest at each wavevector.", "The phonons' mesh has 9,261 wavevectors, and a listed mode's share of the heat is that of all its equivalent wavevectors together. The modes nearest Γ also stand for the longer waves that the mesh misses, so their shares, and those of the lowest frequencies, depend on the mesh.", "Tunnelling between branches is in the conductivity, and is left out of the shares of the heat and of the medians. Tunnelling isn't calculated again for any figure in grains, with one isotope or without four-phonon scattering.", "The grains' walls are taken to scatter every phonon.", "The heat capacity and the diffusivity too are the vibrations' alone.", "The supercells' electrons are smeared by 0.2 eV, which weakens any anomaly that comes from the Fermi surface.", "Wavevectors q are in the reciprocal axes of the conventional cell."], "structure": {"cell": {"a": 2.978}, "sites": [["Rh", "1a", 0, 0, 0], ["Al", "1b", 0.5, 0.5, 0.5]], "relaxed_in": "r²SCAN", "starting_structure": "a calculated one from the Materials Project"}, "values": {"conductivity_W_per_m_K": 11, "isotopically_pure_conductivity_W_per_m_K": 11, "conductivity_in_100_nm_grains_W_per_m_K": 8.0, "lattice_thermal_diffusivity_mm2_per_s": 3.5, "isochoric_heat_capacity_MJ_per_m3_K": 3.04, "heat_carriers": {"median_free_path_nm": 22, "median_speed_km_per_s": 3.1, "median_lifetime_ps": 6.5, "percent_of_heat_capacity_that_carries_half_the_heat": 3.2}, "frequency_below_which_heat_is_carried_cm-1": {"50%": 109, "90%": 196}, "percent_of_heat_by_frequency_cm-1": {"0 to 50": 17, "50 to 100": 25, "100 to 150": 31, "150 to 200": 18, "200 to 250": 1, "250 to 300": 3, "300 to 350": 4, "over 350": 2}, "percent_of_heat_by_branch": {"1": 28, "2": 28, "3": 36, "4": 3, "5": 2, "6": 4}, "modes_that_carry_the_most_heat": [{"branch": 3, "at": "q = (1/21, 0, 0)", "equivalent_wavevectors": 6, "frequency_cm-1": 35, "speed_km_per_s": 6.4, "lifetime_ps": 82, "percent_of_heat": 6.0}, {"branch": 3, "at": "q = (1/21, 1/21, 0)", "equivalent_wavevectors": 12, "frequency_cm-1": 50, "speed_km_per_s": 6.3, "lifetime_ps": 17, "percent_of_heat": 2.2}, {"branch": 1, "at": "q = (1/21, 1/21, 0)", "equivalent_wavevectors": 12, "frequency_cm-1": 26, "speed_km_per_s": 3.5, "lifetime_ps": 55, "percent_of_heat": 1.9}, {"branch": 3, "at": "q = (2/21, 1/21, 0)", "equivalent_wavevectors": 24, "frequency_cm-1": 76, "speed_km_per_s": 5.9, "lifetime_ps": 10, "percent_of_heat": 1.8}, {"branch": 3, "at": "q = (1/7, 1/21, 0)", "equivalent_wavevectors": 24, "frequency_cm-1": 105, "speed_km_per_s": 5.5, "lifetime_ps": 12, "percent_of_heat": 1.6}, {"branch": 3, "at": "q = (1/7, 2/21, 1/21)", "equivalent_wavevectors": 48, "frequency_cm-1": 119, "speed_km_per_s": 4.8, "lifetime_ps": 6.8, "percent_of_heat": 1.4}, {"branch": 3, "at": "q = (2/21, 1/21, 1/21)", "equivalent_wavevectors": 24, "frequency_cm-1": 83, "speed_km_per_s": 5.7, "lifetime_ps": 8.4, "percent_of_heat": 1.3}, {"branch": 3, "at": "q = (1/7, 1/21, 1/21)", "equivalent_wavevectors": 24, "frequency_cm-1": 109, "speed_km_per_s": 5.3, "lifetime_ps": 10, "percent_of_heat": 1.3}], "heat_capacity_weighted_anharmonic_linewidth_percent_of_frequency": 1.6, "cubic_forces_at_classical_thermal_displacements_percent_of_harmonic": 19, "four_phonon_percent_of_heat_carrying_phonons_scattering": 10, "tunnelling_percent_of_conductivity": 1}, "ground_state": {"method": "r²SCAN", "program": "dft", "energy_above_hull_meV_per_atom": 0, "magnetic_order": "none"}, "notes_on_the_results": {"notes": ["The conductivity would be 13% higher without four-phonon scattering, and 5% lower in the relaxation-time approximation.", "Our own correction for the longest sound waves, which phono3py's mesh samples poorly, gives 6% of the conductivity.", "A separate calculation of its harmonic spectrum, by frozen waves, found no imaginary mode at its own wavevectors."]}, "run_times": {"this_property": ["Drawing of randomly displaced supercells: 1 s on 4 vCPUs (AMD EPYC).", "r²SCAN single point, 72 runs: from 5 s (20 atoms, 60 k-points) to 52 s (30 atoms, 120 k-points) on 16 vCPUs, summing to 18 min.", "r²SCAN single point, 4 runs (72 k-points): from 12 s (16 atoms) to 16 s (18 atoms) on 4 vCPUs (AMD EPYC), summing to 54 s.", "phono3py and FourPhonon, phonon Boltzmann transport with three-phonon scattering and randomly sampled four-phonon processes, after a fit of force constants to given forces (2 atoms, 9,261 three-phonon q-points): 2.6 min on 16 vCPUs (Intel Xeon).", "Together these used 5.7 vCPU-hours."]}}